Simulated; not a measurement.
{"formula": "BaTi4O9", "space_group": "Pmmn", "property": "orbital make-up of the electronic states", "method": {"name": "r²SCAN, with Löwdin's projections of the states", "program": "our DFT code", "known_error": "In our tests on 61 crystals, our DFT code and VASP agreed within 0.05 eV on a centre and 1 point on a share nine times in ten, but another choice of orbitals often changes a share by 10 to 60% of itself, and typically moves a centre by 0.1 eV, or by 0.3 for an early metal's d and 0.7 for a metal's p."}, "notes": ["Our DFT code projects the states on free atoms' orbitals, made orthogonal by Löwdin's method, and our own script averages over energy, so counts and shares are approximate.", "A shell's centre is the mean energy of the middle 80% of its filled states, over all its element's atoms, and its marks are the means around their 10% and 90% points. Its count includes its share of the bonds, so a formally empty shell has one too.", "What a shell has below the lowest energy that is counted, as in the 2s bands of N, O and F, is left out, so its count can be short.", "Energies are from the valence-band top, and states are counted down to −12 eV, or −17 for Ba 5p. A shell may have gaps between its marks, so its centre is a mean and needn't be a level. Weight in a distant band can pull a mark far out, and the centre too.", "The shares of the highest filled and the lowest empty state are means over any states that are degenerate with them. Those within 0.3 eV can differ, since a flatter band nearby can outweigh that state.", "The rest of the states lies in shells that aren't named, such as most elements' outer s, or in no orbital, as between the atoms. Most metals' empty p shells aren't projected on, so their neighbours' counts and shares take in part of that weight.", "The empty d shell of Ba is projected on for the shares, and not for the counts.", "The d shell of Ba is wide enough to take in part of the neighbours' states, so its weight in the filled states can be too high.", "These states are calculated without spin–orbit coupling, which would split Ba 5p.", "The remaining notes are on the crystal's structure and ground state.", "In a wide-gap oxide of Ti, V, Nb, Ta, Mo or W, the gap in r²SCAN is typically 0 to 15% below the measured edge of absorption, by our tests."], "values": {"filled_shells": {"Ba 5p": {"electrons_per_atom": 5.9, "centre_eV": -10.8, "lower_mark_eV": -11.1, "upper_mark_eV": -10.5}, "Ti 3d": {"electrons_per_atom": 2.0, "centre_eV": -3.0, "lower_mark_eV": -4.3, "upper_mark_eV": -1.2}, "O 2p": {"electrons_per_atom": 4.9, "centre_eV": -2.14, "lower_mark_eV": -4.0, "upper_mark_eV": -0.5}}, "shares_within_0.3_eV_of_the_valence_band_top_percent": {"O 2p": 94, "Ti 3d": 4, "Ba 5d": 1, "the rest": 1}, "shares_within_0.3_eV_of_the_conduction_band_bottom_percent": {"Ti 3d": 93, "O 2p": 5, "the rest": 1}, "shares_of_the_highest_filled_state_percent": {"O 2p": 94, "Ti 3d": 4, "the rest": 1}, "shares_of_the_lowest_empty_state_percent": {"Ti 3d": 97, "O 2p": 3}}, "structure": {"origin_choice": 2, "cell": {"a": 3.786, "b": 14.571, "c": 6.324}, "sites": [["Ba", "2a", 0.25, 0.25, 0.2117], ["Ti", "4e", 0.25, 0.538, 0.695], ["Ti", "4e", 0.25, 0.6284, 0.248], ["O", "2b", 0.25, 0.75, 0.1604], ["O", "4e", 0.25, 0.0104, 0.3485], ["O", "4e", 0.25, 0.0993, 0.7594], ["O", "4e", 0.25, 0.5957, 0.9378], ["O", "4e", 0.25, 0.6511, 0.543]], "relaxed_in": "r²SCAN", "starting_structure": "a calculated one from the Materials Project"}, "ground_state": {"method": "r²SCAN", "program": "our DFT code", "energy_above_hull_meV_per_atom": 9, "magnetic_order": "none"}, "notes_on_the_results": {"notes": ["The highest energy at which Ba 5p holds most of the states is −10.47 eV, and the next band begins 5.75 eV above that."]}, "run_times": {"this_property": ["Our DFT code, r²SCAN single point with density of states, 2 runs (28 atoms, 84 k-points, 540-point k-mesh for the density of states): 59 to 72 s each on 16 vCPUs (Intel Xeon).", "Of these, the runs added for the analysis of the shells used 16 vCPU-minutes.", "Of these, the runs added for the analysis of the band edges used 19 vCPU-minutes."]}}